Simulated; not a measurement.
{"formula": "MgPtZn3", "space_group": "Cmcm", "property": "Bader charges", "method": {"name": "r²SCAN, with Bader's analysis of the density", "program": "our DFT code", "known_error": "In our tests on over 100 crystals, our DFT code's and VASP's mean charges of an element differed by 0.01 e in the median, and by about 0.3 e at most, in perchlorates, where our DFT code's match a calculation with all the electrons."}, "notes": ["Sites are numbered by element in the order of the structure's list, and are given only where an element's atoms differ by 0.05 e or more.", "A Bader charge is not an oxidation state: in a salt it's usually smaller, and in an alloy it also counts how the atoms share the space.", "Our own script averages the atoms' charges, and gives any maximum of the density on a bond between two like atoms of a non-metal or metalloid to those atoms.", "Electrons between the atoms, as in an electride, count as an atom's unless the density has a maximum there.", "The values leave out spin–orbit coupling."], "structure": {"cell": {"a": 5.205, "b": 12.855, "c": 4.837}, "sites": [["Mg", "4c", 0, 0.4045, 0.25], ["Pt", "4c", 0, 0.8273, 0.25], ["Zn", "4a", 0, 0, 0], ["Zn", "8g", 0.2449, 0.1605, 0.25]], "relaxed_in": "r²SCAN", "starting_structure": "a calculated one from the Alexandria database"}, "values": {"mean_charges_e": {"Mg": 1.54, "Pt": -1.5, "Zn": -0.01}, "charges_of_unlike_sites_e": {"Zn1": -0.05, "Zn2": 0.01}, "mean_basin_volumes_Å3": {"Mg": 7.3, "Pt": 24.9, "Zn": 16.2}}, "ground_state": {"method": "r²SCAN", "program": "our DFT code", "energy_above_hull_meV_per_atom": 105, "magnetic_order": "none"}, "run_times": {"this_property": ["Our DFT code, r²SCAN single point with Bader charges (10 atoms, 576 k-points): 53 s on 4 vCPUs (Intel Xeon)."]}}